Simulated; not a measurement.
{"formula": "Nb3W2Mo", "space_group": "Imma", "property": "optical response and colour of a metal", "method": {"name": "r²SCAN", "program": "dft", "known_error": "In our tests on 21 metals, its reflectance near 633 nm missed the measured one by 4 percentage points in the median, but by 19 to 28 in copper, TiN and AuAl₂, and in an earlier test by 38 in VN."}, "notes": ["The spectrum is that of independent particles, without local fields or spin–orbit coupling. The free electrons' damping isn't calculated, but taken as 0.1 eV. The transitions between bands are smeared by 0.1 eV, and their lifetimes, which would smooth peaks and dips, are left out.", "A reflectance is a flat surface's at normal incidence, and the colour is that of its mirror reflection in daylight. They and ε are means over polarisations. The film is free-standing and has that mean ε, and the sunlight is AM1.5G. The sphere is far smaller than the wavelength, and a value for a range is a mean over photon energy.", "The lowest plasmon is taken as the first energy at which ε₁ rises through zero with an ε₂ under 2, or under 5 if that zero is sharp. The strongest peak of energy loss can lie far higher. Over 8 eV ε₁ often grazes zero, so the plasmon can be many eV wide, and another zero could have counted. Its energy hasn't been tested against measurement."], "values": {"unscreened_plasma_energy_of_free_electrons_eV": 7.76, "least_unscreened_plasma_energy_over_polarisations_eV": 7.32, "polarisation_of_plasmon_and_onset": "along b", "lowest_plasmon_eV": 12.1, "interband_onset_eV": null, "reflectance_percent": {"450 nm": 55, "550 nm": 53, "633 nm": 57, "650 nm": 59}, "permittivity_at_633_nm": {"ε1": -4.2, "ε2": 19}, "interband_ε2": {"0.5 eV": 51, "0.75 eV": 31, "1 eV": 26, "1.25 eV": 25, "1.5 eV": 27, "2 eV": 18, "3 eV": 21, "5 eV": 22}, "plasmonic_quality_−ε1/ε2_at_633_nm": 0.22, "colour_CIELAB": {"L*": 78, "a*": 2, "b*": -1, "C*": 2}, "sunlight_absorbed_by_an_opaque_piece_percent": 33, "daylight_through_a_10_nm_film_percent": 21, "width_of_hyperbolic_range_eV": 0.0, "absorption_of_a_small_sphere_in_water_um2_per_um3": {"400 to 700 nm": 12, "700 to 1350 nm": 3.9}, "mean_interband_ε2_from_800_to_2500_nm": 29}, "structure": {"cell": {"a": 4.56, "b": 6.448, "c": 13.679}, "sites": [["Nb", "4a", 0, 0, 0], ["Nb", "8h", 0, 0.0012, 0.333], ["W", "4e", 0, 0.25, 0.501], ["W", "4e", 0, 0.25, 0.8331], ["Mo", "4e", 0, 0.25, 0.166]], "relaxed_in": "r²SCAN", "starting_structure": "a calculated one from the Alexandria database"}, "ground_state": {"method": "r²SCAN", "program": "dft", "energy_above_hull_meV_per_atom": 17, "magnetic_order": "none"}, "notes_on_the_results": {"notes": ["The free electrons' plasma energy is 7.76 eV (7.3 along a, 8.1 along b and 7.8 along c). The plasmon is given for light polarised along b, where the crystal conducts best. That polarisation's ε₁ first rises through zero at 2.16 eV, but with an ε₂ of 20 that is too damped to count as a plasmon. The lowest zero that is sharp, or has little loss, is the plasmon at 12.10 eV.", "Up to 8 eV, the mean ε₂ of the transitions between bands has a local peak of 23 at 4.8 eV. For light polarised along b, the ε₂ of the transitions between bands is already over 1 at 0.3 eV, the lowest energy that is looked at, so no onset is given. A clear window, in which it stays under 1 just above the plasmon, is looked for only where the plasmon lies under 5 eV.", "The absorption of a small sphere of it in water has no strong, clear peak between 0.5 and 5 eV, but rises to 24 μm² per μm³ by 5 eV. The sphere's plasmon needs ε₁ near −3.5 and a small ε₂.", "From 4.60 eV to 4.70 eV, ε₁ is negative for one polarisation and positive for another, and that is the widest of several such stretches. But to count as hyperbolic it has to be larger in size than ε₂ in both, and no such range is 0.05 eV wide. Within that stretch it comes nearest at 4.66 eV, where ε is 0.11 + 22i along a, −0.64 + 22i along b and 0.74 + 22i along c."]}, "run_times": {"this_property": ["r²SCAN single point with independent-particle optics (12 atoms, 320 k-points, 160-point k-mesh for the optics, 204 bands, k·p interpolation between the k-points): 3.2 min on 4 vCPUs (AMD EPYC)."]}}